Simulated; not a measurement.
{"formula": "AlF3", "space_group": "Pm-3m", "property": "spin–orbit splittings at the band edges", "method": {"name": "r²SCAN with spin–orbit coupling", "program": "dft", "known_error": "In our tests on 11 semiconductors with no atom heavier than tellurium, r²SCAN's split-off energies were typically 5% under the measured ones (in Carrier and Wei, arXiv:cond-mat/0403409), while its gaps are usually too narrow, and its spin splittings have had only one test against measurement (Sakano et al., arXiv:1205.3005)."}, "notes": ["The bands, and so the gap, were made self-consistent with spin–orbit coupling, with no atom moved.", "The crystal has an inversion, which with time reversal keeps every level twofold, so no band's spins are split.", "The remaining notes are on the crystal's structure and ground state.", "A real form can lie above another if it is made at high pressure or temperature. DFT can also misrank two forms, as r²SCAN puts rutile above anatase, and hcp Co above bcc.", "The gap of a halide in r²SCAN is typically 25 to 35% too narrow, by our tests."], "values": {"r²SCAN_gap_without_the_coupling_eV": 8.66, "r²SCAN_gap_with_the_coupling_eV": 8.65, "valence_top_at": "R", "conduction_bottom_at": "Γ", "valence_split_off_energy_eV": 0.034, "valence_spin_splitting_meV": 0, "valence_spin_splitting_coefficient_α_eV_Å": 0, "conduction_spin_splitting_meV": 0, "conduction_spin_splitting_coefficient_α_eV_Å": 0}, "measured": ["Measured on AlF3 (R-3c): band gap 11.0 eV (approximate value)."], "structure": {"cell": {"a": 3.596}, "sites": [["Al", "1a", 0, 0, 0], ["F", "3d", 0.5, 0, 0]], "relaxed_in": "r²SCAN", "starting_structure": "a calculated one from the Materials Project"}, "ground_state": {"method": "r²SCAN", "program": "dft", "energy_above_hull_meV_per_atom": 10, "magnetic_order": "none"}, "notes_on_the_results": {"notes": ["Without the coupling, the valence edge at R is a threefold level. With it, the edge there is fourfold, counting spins, and a twofold level lies 34 meV lower, which is the split-off energy.", "Without the coupling, the conduction edge isn't a threefold level that lies clear of the other bands, so it gets no split-off energy.", "The remaining notes are on the crystal's structure and ground state.", "The crystal lies 10 meV per atom above another structure of this formula, a measured one (COD 1000467) in space group R-3c."]}, "run_times": {"this_property": ["r²SCAN+SOC single point with band energies (4 atoms, 256 k-points, with a search for the band edges over many further k-points): 4 s on 4 vCPUs (AMD EPYC)."]}}